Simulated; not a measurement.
{"formula": "CaC2", "space_group": "R-3m", "property": "orbital make-up of the electronic states", "method": {"name": "r²SCAN, with Löwdin's projections of the states", "program": "our DFT code", "known_error": "In our tests on 61 crystals, our DFT code and VASP agreed within 0.05 eV on a centre and 1 point on a share nine times in ten, but another choice of orbitals often changes a share by 10 to 60% of itself, and typically moves a centre by 0.1 eV, or by 0.3 for an early metal's d and 0.7 for a metal's p."}, "notes": ["Our DFT code projects the states on free atoms' orbitals, made orthogonal by Löwdin's method, and our own script averages over energy, so counts and shares are approximate.", "A shell's centre is the mean energy of the middle 80% of its filled states, over all its element's atoms, and its marks are the means around their 10% and 90% points. Its count includes its share of the bonds, so a formally empty shell has one too.", "Energies are from the valence-band top, and states are counted down to −17 eV. A shell may have gaps between its marks, so its centre is a mean and needn't be a level. Weight in a distant band can pull a mark far out, and the centre too.", "The shares of the highest filled and the lowest empty state are means over any states that are degenerate with them. Those within 0.3 eV can differ, since a flatter band nearby can outweigh that state.", "The rest of the states lies in shells that aren't named, such as most elements' outer s, or in no orbital, as between the atoms. Most metals' empty p shells aren't projected on, so their neighbours' counts and shares take in part of that weight.", "The empty d shell of Ca is projected on for the shares, and not for the counts.", "The d shell of Ca is wide enough to take in part of the neighbours' states, so its weight in the filled states can be too high.", "The remaining notes are on the crystal's structure and ground state.", "The gap in r²SCAN is typically 20 to 30% too narrow, by our tests."], "values": {"filled_shells": {"C 2p": {"electrons_per_atom": 3.3, "centre_eV": -2.04, "lower_mark_eV": -6.8, "upper_mark_eV": -1.0}}, "shares_within_0.3_eV_of_the_valence_band_top_percent": {"C 2p": 64, "Ca 3d": 5, "the rest": 31}, "shares_within_0.3_eV_of_the_conduction_band_bottom_percent": {"Ca 3d": 52, "C 2p": 41, "the rest": 7}, "shares_of_the_highest_filled_state_percent": {"C 2p": 61, "the rest": 39}, "shares_of_the_lowest_empty_state_percent": {"Ca 3d": 54, "C 2p": 39, "the rest": 7}}, "structure": {"cell": {"a": 3.862, "c": 11.784}, "sites": [["Ca", "3a", 0, 0, 0], ["C", "6c", 0, 0, 0.4471]], "relaxed_in": "r²SCAN", "starting_structure": "a calculated one from the Materials Project"}, "ground_state": {"method": "r²SCAN", "program": "our DFT code", "energy_above_hull_meV_per_atom": 142, "magnetic_order": "none"}, "notes_on_the_results": {"notes": ["The remaining notes are on the crystal's structure and ground state.", "Another structure of this formula, one from the Materials Project in space group C2/c, lies 52 meV per atom below the crystal."]}, "run_times": {"this_property": ["Our DFT code, r²SCAN single point with density of states, 2 runs (3 atoms, 8×8×8 k-mesh, 17×17×17 k-mesh for the density of states): 17 to 21 s each on 4 vCPUs (Intel Xeon).", "Of these, the runs added for the analysis of the shells (methods run: r²SCAN) used 68 vCPU-seconds.", "Of these, the runs added for the analysis of the band edges (methods run: r²SCAN) used 84 vCPU-seconds.", "A calculation may also rest on runs that weren't added for it."]}}